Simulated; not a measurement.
{"formula": "FeIrAs4", "space_group": "P2/m", "property": "electric field gradients and quadrupole couplings", "method": {"name": "r²SCAN", "program": "dft", "known_error": "These runs use the DFT code's usual PAW data, as the ground state did."}, "notes": ["The gradients are for atoms at rest. Vzz is the tensor's principal value of largest size. A coupling is the size of eQVzz/h, for the isotope's tabulated quadrupole moment Q (Stone, IAEA, INDC(NDS)-0833, 2021). A site's number counts its element's sites in the structure's order.", "Spin–orbit coupling is left out, which can move the gradients at and beside Ir. In our tests it moved some heavy elements' by next to nothing, and Bi's in Bi₂Se₃ by over half.", "The gradients are those of the magnetic state, whose order, uneven filling of the orbitals or slight distortion can give a site a gradient or an asymmetry that the structure's symmetry forbids. Where it makes a site's atoms differ, the largest is given. An NQR line leaves out the hyperfine field of that order, which would split it.", "The gradient at Ir depends on how its open d shell is filled, which spin–orbit coupling, left out here, can change. In our tests on four salts of Fe with nearly degenerate d orbitals, the splittings were mostly 1.6 to 3 times too large.", "The remaining notes are on the crystal's structure and ground state.", "r²SCAN puts the magnetic metals Cr, Fe and Co too low in energy beside many of their compounds, so one that has been made can seem unstable, most of all where that element is among its competing phases.", "r²SCAN can give a metal moments that are too large, or that the real one lacks, and can choose the wrong order."], "caution": "Some of these results are doubtful; see the notes after them.", "structure": {"cell": {"a": 5.251, "b": 3.098, "c": 6.053, "beta": 89.97}, "sites": [["Fe", "1a", 0, 0, 0], ["Ir", "1h", 0.5, 0.5, 0.5], ["As", "2m", 0.1677, 0, 0.6434], ["As", "2n", 0.312, 0.5, 0.1244]], "relaxed_in": "r²SCAN", "starting_structure": "a calculated one, made by putting other elements into a structure from the Materials Project or the Crystallography Open Database and relaxing it with the learned potential PET-OMat"}, "values": {"sites": {"Fe": {"Vzz_1e21_V_per_m2": 7.04, "asymmetry": 0.74}, "Ir": {"Vzz_1e21_V_per_m2": 32.4, "asymmetry": 0.58, "Vzz_axis": "along b", "isotope": "191Ir", "quadrupole_coupling_size_MHz": 640, "highest_NQR_line_MHz": 338}, "As1": {"Vzz_1e21_V_per_m2": -16.5, "asymmetry": 0.56, "isotope": "75As", "quadrupole_coupling_size_MHz": 124, "highest_NQR_line_MHz": 65.1}, "As2": {"Vzz_1e21_V_per_m2": -14.3, "asymmetry": 0.07, "isotope": "75As", "quadrupole_coupling_size_MHz": 108, "highest_NQR_line_MHz": 53.9}}}, "ground_state": {"method": "r²SCAN", "program": "dft", "energy_above_hull_meV_per_atom": 68, "magnetic_order": "antiferromagnetic", "kind_of_order_is_decided_in_this_method": false}, "notes_on_the_results": {"notes": ["By Löwdin's projections in the DFT code, Ir's d orbitals hold 7.98 electrons, and dxy + dx²−y² − (dxz + dyz)/2 − dz² is +0.07, with z along the axis of Vzz. These counts move charge from anions to cations, so they compare only between sites with like neighbours, and to about 0.03 electron. A positive imbalance makes Vzz more positive, but uneven p orbitals, which aren't counted, often outweigh it.", "The gradient at Ir is less sure than the known error says.", "At Fe, As1 and As2, a coarser mesh of k-points may change the gradient by up to a quarter, or by 0.04 × 10²¹ V/m² where it is small.", "The remaining notes are on the crystal's structure and ground state.", "The magnetic order is undecided, since the lowest states are too close to rank with confidence."]}, "run_times": {"this_property": ["r²SCAN single point with electric field gradients (12 atoms, 936 k-points, spin-polarised): 1.9 min on 16 vCPUs (Intel Xeon).", "r²SCAN single point with electric field gradients on a coarser k-mesh as a check (12 atoms, 432 k-points, spin-polarised): 62 s on 16 vCPUs (Intel Xeon).", "r²SCAN single point (12 atoms, 432 k-points, spin-polarised): 60 s on 16 vCPUs (AMD EPYC).", "Together these used 62 vCPU-minutes."]}}